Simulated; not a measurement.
{"title": "Selective deposition: binding and first reactions of EtSH [ethanethiol] on amorphous SiO₂ with 4.1 OH per nm²", "notation": "A star marks what is bound to the surface.", "series": [{"series": "Selective deposition: EtSH [ethanethiol] on each surface", "what_changes": "the surface"}, {"series": "Selective deposition: each inhibitor on amorphous SiO₂ with 4.1 OH per nm²", "what_changes": "the inhibitor"}], "method": {"slab": "The slab was cut from a glass that the learned potential PET-MAD-S 1.6 quenched from the melt, and that r²SCAN+rVV10 relaxed to zero stress. Its lower part is held, and the cut bonds there are capped with H or OH. That potential chose which silanols to condense, and annealed the top, and r²SCAN+rVV10 then chose among several forms. For this record DFT relaxed all but the 34 held atoms of the slab's 101 (Si₂₉H₁₂O₆₀), in a periodic cell of 12.05 by 12.04 Å at 91° (1.45 nm²) that is 30 Å high.", "dft": "Plane-wave PAW DFT, with a cutoff of 540 eV (around which the plane waves fade out), the Γ point alone, Gaussian smearing of 0.01 eV and a dipole correction. Each gas is one molecule in a box, at the same cutoff. Structures were converged on r²SCAN+rVV10's own forces, to 0.03 eV/Å unless a doubt says otherwise, by our optimiser, in which a learned potential only chooses the next point. Each energy is then a single point with a search for lower electronic states, magnetic ones included. The values in HSE06-D3(BJ), optB88-vdW, rev-vdW-DF2 and ωB97M-V are such single points on r²SCAN+rVV10's structures, and not those methods' own minima or saddles.", "search_for_poses": "Poses of the whole molecule were proposed by the learned potential PET-MAD-S 1.6.0 and another learned potential, from 240 starts and by brief heating. DFT relaxed 6 of the lowest. The bound state is the lowest that stayed whole, of those and of the reactions' own starts, and a lower one may exist.", "search_for_reactions": "The sorts of reaction were chosen by rule, from the molecule's groups and the face's sites. Each was searched with the potential PET-MAD (PET-MAD-S 1.6, learned from r²SCAN without spin), with D3(BJ) added, from many docked starts at a few sites of each kind and from the lowest poses, by climbing from half-made bonds and by driving them. A second search with a learned potential proposed further paths. DFT followed the likeliest paths of the likeliest sorts, going by their tops and by how firmly their products are held. A product is its own path's, and a lower one may lie at another site. A saddle has a negative curvature in DFT, and was followed down on both sides. No barrier was searched for between the gas, the bound state and a path's own start. A lower path, or another reaction altogether, may exist.", "warnings": "The optimiser's points go through the program's interface for dynamics, which can warn of a trajectory's energy whenever the search jumps to an unrelated structure. A real change of electronic state at a given structure shows against its single point, and is then listed as a doubt.", "states": "All of these are r²SCAN+rVV10's, unless a key names another method. An atom's number is its place in the cell, and a bonded neighbour is any atom within about 1.3 times the sum of the covalent radii, which at a saddle can be a mere contact. Energies count from the surface before the step, with any arriving gas far away. An imaginary wavenumber is from DFT's curvature along a direction that the optimiser's model gave, so its size is a lower limit. A slab's gap and edges are those of the whole thin slab at its k-points, surface states and underside included, so they aren't the material's own. Where a molecule has no bound empty level, its LUMO is a state of its box. The dipole is the whole cell's, and is positive where its positive end is on top. Lists of vibrations hold the other atoms still, and so can give a smaller imaginary one. Positions are those of the molecule and the atoms that hold it, with the vacuum along +z."}, "known_errors": ["This method's transition states missed our check against measurements: r²SCAN+rVV10 put 18 of 19, mostly of small molecules on silicon and metals, lower against the gas than experiments do, and was off by 0.38 eV on average (76% of their mean size, or 3.7 decades in a rate at 250 °C), and rev-vdW-DF2 by 0.30 eV (59%). A second check judged r²SCAN+rVV10's mean errors by pass marks that we fixed beforehand. Its measurements are mostly of small molecules, and its desorptions mostly of weakly bound ones, near 200 K. The 55 free-energy barriers to desorption from metals were 22% off, mostly too high, which passes, but is no better than guessing one value for all (rev-vdW-DF2 was 30% off, mostly too low, and misses). Without Au and Ag r²SCAN+rVV10's error is 32%, which would miss. The 31 on bare oxides and graphite were 18% off, which passes (rev-vdW-DF2 was 29% off, and misses). The 20 prefactors of desorption were 1.5 decades off, mostly too high, which only just passes, but is no better than guessing one value for all. The 16 free-energy barriers to a first reaction on metals were 26% off, mostly too low, which misses (rev-vdW-DF2 was 26% off, mostly too low, and misses). The 14 free-energy barriers to a layer's decomposition on metals were 51% off, mostly too high, which misses, and is no better than guessing one value for all (rev-vdW-DF2 was 50% off, and misses). The worst was four times too high, in a perfect layer that left its fragments no free site, and 3 more layers gave no value. The 10 chances that a precursor reacts at a collision were 4.2 decades off, too high in 8, which misses, and is no better than guessing one value for all (rev-vdW-DF2 was 4.0 decades off, too high in 8, and misses). About half of those references are our estimates from the dose that saturates a face, whereas the calculation is for its best site. The 12 chances that H₂ or CH₄ reacts at a collision with a metal were 1.6 decades off, too high in 12, which passes (rev-vdW-DF2 was 1.0 decades off, too high in 10, and passes). The 43 full layers' densities were 27% off, which misses. On metals the outcome was right for 42 of 43 molecules that react on heating, and 18 of 27 that leave whole, which misses. Another 5 of its slowest cases hadn't ended. No rate was checked for a precursor of Mo, Ru or Hf, on a native oxide, or for any precursor on a layer.", "In r²SCAN+rVV10, 39 bound states moved by 0.02 eV on average (1% of the binding), and by 0.2 eV at most. The tops of 34 fastest reactions moved by 0.11 eV (11% of the barrier): four were lower by 0.1 to 0.5 eV, and three were higher, the worst by 0.8 and 1.2 eV. Once a slower reaction's top fell by 0.5 eV, which made it the fastest. Both searches share their potentials and their rules for sites, so they can miss the same path.", "Outside the rates, energies are electronic ones, extrapolated to no smearing, with no zero-point, thermal or entropy terms and no spin–orbit coupling. They hold for this slab and coverage, and the slab's size wasn't varied for this case.", "The face is one ideal slab, without steps, defects or impurities other than any that its description names, and it carries one such molecule in each cell.", "These are calculated steps on ideal slabs, and no forecast of whether or where a film grows, even where the methods agree. A rule that we built on such steps called 22 of 50 published cases of selective deposition rightly (44%), where always saying “no selectivity” gets 25.", "The SiO₂ slab isn't in its lowest form. The values here count from the slab as it was prepared, unless they say otherwise."], "doubts": ["This is one patch of 1.5 nm² of one glass, whose sites differ from each other and from other patches'. It has strained small rings, and hollows about 5 Å deep."], "binding": {"value": {"quantity": "adsorption energy, which is negative where it binds. With its sign turned it's the barrier to desorption, if none lies in the way of adsorption", "eV": {"r²SCAN+rVV10": -0.8, "HSE06-D3(BJ)": -0.91, "optB88-vdW": -0.97, "rev-vdW-DF2": -0.8, "ωB97M-V": -0.79}, "agreement": "The slab's 5 methods with dispersion agree on the sign, and span 0.18 eV, or 22% of r²SCAN+rVV10's value."}, "relaxed_poses_above_the_lowest_in_r²SCAN+rVV10_eV": "0.00, 0.03, 0.10, 0.10, 0.13, 0.36. These are the relaxations' own energies, before any search for a lower magnetic state.", "held_by": "2 hydrogen bonds between its S and the face's H", "shortest_distances_Å": {"its S to the face's H": 2.38}, "states": {"the surface alone": {"bonded_neighbours_Å": {"H93": "O92 0.96", "H101": "O100 0.96"}, "bader_charges_e": {"H93": 0.61, "H101": 0.62}, "gap_eV": {"r²SCAN+rVV10": 6.22, "HSE06-D3(BJ)": 7.34}, "band_edges_from_the_vacuum_eV": {"r²SCAN+rVV10": {"highest_filled": -8.15, "lowest_empty": -1.93}, "HSE06-D3(BJ)": {"highest_filled": -9.09, "lowest_empty": -1.75}}, "dipole_e_Å": -0.49}, "the free molecule": {"bonded_neighbours_Å": {"S104": "H110 1.34, C103 1.82"}, "bader_charges_e": {"S104": 0.0}, "homo_lumo_gap_eV": {"r²SCAN+rVV10": 5.41, "HSE06-D3(BJ)": 5.79}}, "the bound molecule": {"bonded_neighbours_Å": {"H93": "O92 0.97", "H101": "O100 0.97", "S104": "H110 1.34, C103 1.83"}, "bader_charges_e": {"H93": 0.61, "H101": 0.62, "S104": -0.07, "sum over the atoms from the gas": 0.07}, "gap_eV": {"r²SCAN+rVV10": 5.1, "HSE06-D3(BJ)": 5.9}, "dipole_e_Å": -0.59}}, "vibrations": {"method": "r²SCAN+rVV10, harmonic, with imaginary wavenumbers written as negative", "moving_atoms": "C2H6S", "zero_point_energy_less_the_reactants_eV": 0.03, "wavenumbers_per_cm": [3133, 3107, 3098, 3067, 3024, 2674, 1486, 1477, 1461, 1400, 1296, 1278, 1116, 1068, 977, 862, 728, 632, 357, 320, 255, 121, 97, 73, 65, 51, 43]}, "positions_Å": "O92 11.18 0.89 15.83; H93 12.07 1.27 15.76; O100 11.17 5.28 15.80; H101 11.95 4.71 15.82; C102 16.08 4.49 15.45; C103 15.41 3.16 15.18; S104 13.68 3.06 15.78; H105 17.08 4.48 15.02; H106 15.53 5.31 15.01; H107 16.19 4.67 16.52; H108 15.32 2.96 14.11; H109 15.95 2.32 15.62; H110 13.94 3.07 17.10"}, "reactions": [{"sort": "condensation of its S–H with the face's O–H group", "equation": "OH* + EtSH → SEt* + H₂O", "reacting_bonds": {"where_the_path's_search_began": "in place of an OH bonded to one Si", "bonds_to_form": ["H110–O94", "Si72–S104"], "bonds_to_break": ["S104–H110", "Si72–O94"]}, "outcome": "Two saddles were found on the path.", "values": [{"quantity": "barrier, from the bound molecule to the highest saddle", "eV": {"r²SCAN+rVV10": 1.72, "HSE06-D3(BJ)": 1.76, "optB88-vdW": 1.75, "rev-vdW-DF2": 1.71, "ωB97M-V": 1.83}, "agreement": "The slab's 5 methods with dispersion span 0.12 eV, or 7% of r²SCAN+rVV10's value."}, {"quantity": "energy of the highest saddle, from the reactants apart", "eV": {"r²SCAN+rVV10": 0.92, "HSE06-D3(BJ)": 0.86, "optB88-vdW": 0.78, "rev-vdW-DF2": 0.91, "ωB97M-V": 1.03}, "agreement": "The slab's 5 methods with dispersion agree on the sign, and span 0.25 eV, or 27% of r²SCAN+rVV10's value."}, {"quantity": "reaction energy with all the products on the surface, from the reactants apart", "eV": {"r²SCAN+rVV10": 0.3, "HSE06-D3(BJ)": 0.33, "optB88-vdW": 0.22, "rev-vdW-DF2": 0.41, "ωB97M-V": 0.29}, "agreement": "The slab's 5 methods with dispersion agree on the sign, and span 0.19 eV, or 63% of r²SCAN+rVV10's value."}, {"quantity": "reaction energy with the by-product in the gas, from the reactants apart", "eV": {"r²SCAN+rVV10": 0.5, "HSE06-D3(BJ)": 0.39, "optB88-vdW": 0.36, "rev-vdW-DF2": 0.47, "ωB97M-V": 0.46}, "agreement": "The slab's 5 methods with dispersion agree on the sign, and span 0.14 eV, or 28% of r²SCAN+rVV10's value."}, {"quantity": "desorption energy of the by-product, which includes the surface's relaxation afterwards, with no barrier searched for", "eV": {"r²SCAN+rVV10": 0.2, "HSE06-D3(BJ)": 0.06, "optB88-vdW": 0.13, "rev-vdW-DF2": 0.06, "ωB97M-V": 0.17}, "agreement": "The slab's 5 methods with dispersion agree on the sign, and span 0.14 eV, or 70% of r²SCAN+rVV10's value."}], "states": [{"state": "the path's start", "is": "a minimum", "energy_eV": -0.67, "lengths_Å": {"H110–O94": 4.85, "Si72–S104": 6.47, "S104–H110": 1.34, "Si72–O94": 1.6}, "bonded_neighbours_Å": {"Si72": "O94 1.60, O96 1.63, O70 1.63, O60 1.64", "O94": "H95 0.97, Si72 1.60", "S104": "H110 1.34, C103 1.83", "H110": "S104 1.34"}, "bader_charges_e": {"Si72": 3.34, "O94": -1.47, "S104": -0.05, "H110": -0.02, "sum over the atoms from the gas": 0.06}, "gap_eV": {"r²SCAN+rVV10": 4.58, "HSE06-D3(BJ)": 5.38}, "dipole_e_Å": -0.55}, {"state": "saddle 1", "is": "a saddle", "energy_eV": 0.9, "lengths_Å": {"H110–O94": 1.16, "Si72–S104": 2.47, "S104–H110": 1.69, "Si72–O94": 1.74}, "angles_deg": {"S104–H110–O94": 130, "Si72–O94–H110": 94, "H110–S104–Si72": 59, "O94–Si72–S104": 74}, "imaginary_wavenumber_per_cm": 762, "bonded_neighbours_Å": {"Si72": "O96 1.65, O60 1.66, O70 1.70, O94 1.74, S104 2.47", "O94": "H95 0.99, H110 1.16, Si72 1.74", "S104": "H110 1.69, C103 1.82, Si72 2.47", "H110": "O94 1.16, S104 1.69"}, "bader_charges_e": {"Si72": 3.26, "O94": -1.4, "S104": -0.59, "H110": 0.51}, "gap_eV": {"r²SCAN+rVV10": 4.17, "HSE06-D3(BJ)": 4.93}, "dipole_e_Å": -0.52}, {"state": "intermediate 1", "is": "a minimum", "energy_eV": 0.78, "lengths_Å": {"H110–O94": 1.0, "Si72–S104": 2.31, "S104–H110": 2.08, "Si72–O94": 1.83}}, {"state": "saddle 2", "is": "a saddle", "energy_eV": 0.92, "lengths_Å": {"H110–O94": 0.97, "Si72–S104": 2.25, "S104–H110": 2.23, "Si72–O94": 1.98}, "angles_deg": {"S104–H110–O94": 106, "Si72–O94–H110": 108, "H110–S104–Si72": 67, "O94–Si72–S104": 78}, "imaginary_wavenumber_per_cm": 55, "bonded_neighbours_Å": {"Si72": "O60 1.65, O96 1.68, O70 1.68, O94 1.98, S104 2.25", "O94": "H110 0.97, H95 0.98, Si72 1.98", "S104": "C103 1.84, Si72 2.25", "H110": "O94 0.97"}, "bader_charges_e": {"Si72": 3.22, "O94": -1.31, "S104": -0.74, "H110": 0.62}, "gap_eV": {"r²SCAN+rVV10": 3.9, "HSE06-D3(BJ)": 4.71}, "dipole_e_Å": -0.51}, {"state": "the path's end", "is": "a minimum", "energy_eV": 0.3, "lengths_Å": {"H110–O94": 0.96, "Si72–S104": 2.12, "S104–H110": 3.37, "Si72–O94": 3.14}, "bonded_neighbours_Å": {"Si72": "O60 1.61, O70 1.64, O96 1.64, S104 2.12", "O94": "H110 0.96, H95 0.97", "S104": "C103 1.85, Si72 2.12", "H110": "O94 0.96"}, "bader_charges_e": {"Si72": 3.23, "O94": -1.22, "S104": -0.8, "H110": 0.58}, "gap_eV": {"r²SCAN+rVV10": 4.98, "HSE06-D3(BJ)": 5.75}, "dipole_e_Å": -0.22}, {"state": "the surface after the step", "is": "a minimum", "lengths_Å": {"Si72–S104": 2.12}, "bonded_neighbours_Å": {"Si72": "O60 1.62, O96 1.63, O70 1.64, S104 2.12", "S104": "C103 1.85, Si72 2.12"}, "bader_charges_e": {"Si72": 3.22, "S104": -0.8}, "gap_eV": {"r²SCAN+rVV10": 4.88, "HSE06-D3(BJ)": 5.66}, "band_edges_from_the_vacuum_eV": {"r²SCAN+rVV10": {"highest_filled": -6.68, "lowest_empty": -1.8}, "HSE06-D3(BJ)": {"highest_filled": -7.26, "lowest_empty": -1.6}}, "dipole_e_Å": -0.38}, {"state": "the leaving gas", "is": "a molecule of H₂O", "lengths_Å": {"H110–O94": 0.96}, "bonded_neighbours_Å": {"O94": "H110 0.96, H95 0.96", "H110": "O94 0.96"}, "bader_charges_e": {"O94": -1.14, "H110": 0.57}, "homo_lumo_gap_eV": {"r²SCAN+rVV10": 7.22, "HSE06-D3(BJ)": 7.97}}], "vibrations_at_its_top": {"method": "r²SCAN+rVV10, harmonic, with imaginary wavenumbers written as negative", "moving_atoms": "C2H10O3SSi", "zero_point_energy_less_the_reactants_eV": 0.09, "wavenumbers_per_cm": [3712, 3682, 3601, 3483, 3462, 3135, 3111, 3087, 3058, 3018, 1531, 1493, 1478, 1466, 1393, 1280, 1269, 1111, 1070, 1038, 986, 979, 939, 809, 775, 749, 710, 656, 606, 599, 557, 514, 500, 431, 407, 391, 376, 350, 320, 279, 274, 255, 227, 206, 172, 169, 120, 95, 77, 62, -19]}, "positions_Å": {"saddle 2": "O60 7.93 5.99 13.13; O70 9.69 6.88 14.91; Si72 8.22 6.08 14.75; O94 7.58 7.92 15.10; H95 7.78 8.84 14.83; O96 8.81 4.57 15.20; C102 4.14 4.17 15.07; C103 5.13 5.16 14.49; S104 6.29 5.70 15.82; H105 3.45 3.83 14.29; H106 4.65 3.30 15.49; H107 3.56 4.63 15.87; H108 5.71 4.70 13.69; H109 4.62 6.04 14.09; H110 6.65 7.85 15.38", "the surface after the step": "O60 8.00 5.90 13.00; O70 9.68 6.80 14.90; Si72 8.51 5.71 14.52; O96 9.21 4.23 14.61; C102 4.36 4.91 15.61; C103 5.42 5.62 14.80; S104 6.90 5.98 15.86; H105 3.48 4.75 14.97; H106 4.71 3.94 15.96; H107 4.05 5.51 16.47; H108 5.74 5.02 13.95; H109 5.07 6.59 14.43"}}, {"sort": "scission of its S–H bond", "equation": "EtSH → SEt* + H*, by S–H scission, opening one of the face's Si–O bonds", "reacting_bonds": {"where_the_path's_search_began": "with the molecule's H brought to an O atom bonded to two Si, and its S to a Si atom bonded to four O, across the bond between those", "bonds_to_form": ["H110–O80", "S104–Si75"], "bonds_to_break": ["S104–H110", "O80–Si75"]}, "outcome": "One saddle was found on the path. Another proposed path has a saddle 0.22 eV lower in r²SCAN+rVV10, but was passed over, as its product was poorer or its other stages higher or not found.", "values": [{"quantity": "barrier, from the bound molecule to the highest saddle", "eV": {"r²SCAN+rVV10": 1.77, "HSE06-D3(BJ)": 1.85, "optB88-vdW": 1.86, "rev-vdW-DF2": 1.72, "ωB97M-V": 1.96}, "agreement": "The slab's 5 methods with dispersion span 0.24 eV, or 14% of r²SCAN+rVV10's value."}, {"quantity": "energy of the highest saddle, from the reactants apart", "eV": {"r²SCAN+rVV10": 0.97, "HSE06-D3(BJ)": 0.95, "optB88-vdW": 0.89, "rev-vdW-DF2": 0.92, "ωB97M-V": 1.16}, "agreement": "The slab's 5 methods with dispersion agree on the sign, and span 0.27 eV, or 28% of r²SCAN+rVV10's value."}, {"quantity": "reaction energy with all the products on the surface, from the reactants apart", "eV": {"r²SCAN+rVV10": -0.04, "HSE06-D3(BJ)": -0.07, "optB88-vdW": -0.06, "rev-vdW-DF2": 0.04, "ωB97M-V": 0.02}, "agreement": "The slab's 5 methods with dispersion disagree on the sign, and span 0.11 eV, about a value near zero."}], "states": [{"state": "the saddle", "is": "a saddle", "energy_eV": 0.97, "lengths_Å": {"H110–O80": 1.16, "S104–Si75": 2.46, "S104–H110": 1.69, "O80–Si75": 1.81}, "angles_deg": {"S104–H110–O80": 133, "Si75–O80–H110": 92, "H110–S104–Si75": 60, "O80–Si75–S104": 74}, "imaginary_wavenumber_per_cm": 702, "bonded_neighbours_Å": {"Si75": "O73 1.63, O64 1.63, O89 1.70, O80 1.81, S104 2.46", "O80": "H110 1.16, Si79 1.67, Si75 1.81", "S104": "H110 1.69, C103 1.83, Si75 2.46", "H110": "O80 1.16, S104 1.69"}, "bader_charges_e": {"Si75": 3.26, "O80": -1.56, "S104": -0.59, "H110": 0.51, "sum over the atoms from the gas": 0.02}, "gap_eV": {"r²SCAN+rVV10": 5.01, "HSE06-D3(BJ)": 5.77}, "dipole_e_Å": -0.3}, {"state": "the path's end", "is": "a minimum", "energy_eV": -0.04, "lengths_Å": {"H110–O80": 0.97, "S104–Si75": 2.12, "S104–H110": 2.21, "O80–Si75": 3.51}, "bonded_neighbours_Å": {"Si75": "O73 1.61, O64 1.62, O89 1.64, S104 2.12", "O80": "H110 0.97, Si79 1.61", "S104": "C103 1.85, Si75 2.12", "H110": "O80 0.97"}, "bader_charges_e": {"Si75": 3.23, "O80": -1.48, "S104": -0.79, "H110": 0.61, "sum over the atoms from the gas": -0.05}, "gap_eV": {"r²SCAN+rVV10": 5.05, "HSE06-D3(BJ)": 5.84}, "dipole_e_Å": -0.32}]}], "rates": {"about": "Rates are by transition-state theory, from each named method's energies on r²SCAN+rVV10's structures, with a value for each temperature. The spread is the range of the methods' logarithms. rev-vdW-DF2 and optB88-vdW are close kin, so their agreement shows little. Gases are ideal, with their translation, rigid rotation, symmetry number and spin. Calculated vibrations are r²SCAN+rVV10's harmonic ones, of the whole molecule and of the surface's light atoms that it engages. A small imaginary one counts as real, and any under 50 cm⁻¹ is raised to that. Estimated vibrations come from a rule of ours, which turns a gas's rigid motions into soft vibrations and is fitted to calculated ones, so their prefactors are only typical ones. On 919 calculated states, most of them outside that fit, it misses the free energy's thermal part by 12% on average (about 13-fold in a rate at 280 °C), and by far more with bulky ligands, so it's shifted to match a like calculated state where there is one. Every site is taken to cover 0.2 nm², to match the calculated one, to ignore its neighbours and to trap each molecule that strikes it while it's empty. Desorption follows from that by detailed balance. “At once” marks a constant over kT/h, about 10¹³ s⁻¹, where this theory fails and no spread is given. A reaction's rate is how fast an unreacted site is converted for good, if that were its only reaction. A product can fall back until its by-product leaves, or until a further step uses it up, which is assumed to take a second. Only the time that a site spends unreacted is counted, so a rate can exceed that step's. The rate includes the wait for a molecule, so it can't exceed the collisions, and methods that all reach that limit may still differ on the barrier. Tunnelling, other conformers and a weakly bound molecule's free gliding are left out, so the spread isn't the whole error. These are single steps on an ideal face, and not rates of growth.", "celsius": [150, 250, 350, 450], "gas_pressure_Pa": 10, "log10_collisions_with_a_site_per_second": [4.5, 4.5, 4.4, 4.4], "the_whole_molecule": {"vibrations": "calculated", "entropy_of_adsorption_J_per_mol_K_at_250_C_and_1_bar": -150, "desorption": {"log10_prefactor_per_second_at_250_C": 16.1, "arrhenius_activation_energy_eV_at_250_C": {"r²SCAN+rVV10": 0.68, "rev-vdW-DF2": 0.68, "optB88-vdW": 0.85, "HSE06-D3(BJ)": 0.79, "ωB97M-V": 0.68}, "log10_rate_constant_per_second": {"r²SCAN+rVV10": [7.9, 9.5, 10.5, 11.3], "rev-vdW-DF2": [8.0, 9.5, 10.6, 11.3], "optB88-vdW": [5.9, 7.9, 9.2, 10.1], "HSE06-D3(BJ)": [6.6, 8.5, 9.7, 10.5], "ωB97M-V": [8.0, 9.6, 10.6, 11.3], "spread": [2.1, 1.7, 1.4, 1.2]}}, "log10_share_of_sites_taken_if_it_did_not_react": {"r²SCAN+rVV10": [-3.4, -5.0, -6.1, -6.9], "rev-vdW-DF2": [-3.5, -5.1, -6.1, -6.9], "optB88-vdW": [-1.4, -3.4, -4.7, -5.7], "HSE06-D3(BJ)": [-2.1, -4.0, -5.2, -6.1], "ωB97M-V": [-3.5, -5.1, -6.2, -6.9], "spread": [2.1, 1.7, 1.5, 1.2]}}, "reactions": [{"equation": "OH* + EtSH → SEt* + H₂O", "vibrations": "calculated", "over_its_transition_state_from_the_bound_molecule": {"log10_prefactor_per_second_at_250_C": 11.4, "arrhenius_activation_energy_eV_at_250_C": {"r²SCAN+rVV10": 1.77, "rev-vdW-DF2": 1.76, "optB88-vdW": 1.8, "HSE06-D3(BJ)": 1.81, "ωB97M-V": 1.88}, "log10_rate_constant_per_second": {"r²SCAN+rVV10": [-9.7, -5.6, -2.9, -0.9], "rev-vdW-DF2": [-9.6, -5.5, -2.8, -0.9], "optB88-vdW": [-10.0, -5.9, -3.1, -1.1], "HSE06-D3(BJ)": [-10.2, -6.0, -3.2, -1.2], "ωB97M-V": [-10.9, -6.6, -3.7, -1.6], "spread": [1.3, 1.1, 0.9, 0.7]}}, "log10_reverse_rate_constant_per_second": {"r²SCAN+rVV10": [4.9, 6.2, 7.1, 7.8], "rev-vdW-DF2": [6.3, 7.3, 8.1, 8.6], "optB88-vdW": [5.6, 6.8, 7.6, 8.2], "HSE06-D3(BJ)": [6.0, 7.2, 7.9, 8.5], "ωB97M-V": [3.5, 5.1, 6.2, 7.0], "spread": [2.8, 2.2, 1.9, 1.6]}, "desorption_of_its_by_product": "at once", "log10_chance_that_a_colliding_molecule_reacts_before_it_leaves": {"r²SCAN+rVV10": [-17.6, -15.1, -13.4, -12.2], "rev-vdW-DF2": [-17.5, -15.1, -13.4, -12.2], "optB88-vdW": [-15.9, -13.8, -12.3, -11.2], "HSE06-D3(BJ)": [-16.8, -14.5, -12.9, -11.7], "ωB97M-V": [-18.9, -16.2, -14.3, -13.0], "spread": [3.0, 2.4, 2.0, 1.8]}, "log10_rate_per_site_per_second_if_it_were_the_only_reaction": {"r²SCAN+rVV10": [-13.1, -10.7, -9.0, -7.8], "rev-vdW-DF2": [-13.0, -10.6, -9.0, -7.8], "optB88-vdW": [-11.4, -9.3, -7.9, -6.8], "HSE06-D3(BJ)": [-12.3, -10.0, -8.5, -7.3], "ωB97M-V": [-14.4, -11.7, -9.9, -8.6], "spread": [3.0, 2.4, 2.0, 1.8]}}, {"equation": "EtSH → SEt* + H*, by S–H scission, opening one of the face's Si–O bonds", "note": "By r²SCAN+rVV10 at 150 °C its product mostly falls back, so its rate rests on the assumed further step, and would be higher if that is quicker.", "vibrations": "calculated and estimated", "over_its_transition_state_from_the_bound_molecule": {"log10_prefactor_per_second_at_250_C": 11.4, "log10_rate_constant_per_second": {"r²SCAN+rVV10": [-9.6, -5.6, -2.8, -0.9], "rev-vdW-DF2": [-9.0, -5.1, -2.4, -0.5], "optB88-vdW": [-10.6, -6.4, -3.6, -1.5], "HSE06-D3(BJ)": [-10.6, -6.4, -3.5, -1.5], "ωB97M-V": [-11.8, -7.4, -4.4, -2.2], "spread": [2.8, 2.3, 2.0, 1.7]}}, "log10_rate_per_site_per_second_if_it_were_the_only_reaction": {"r²SCAN+rVV10": [-14.4, -14.3, -14.2, -14.1], "rev-vdW-DF2": [-15.4, -15.1, -14.8, -14.7], "optB88-vdW": [-14.1, -14.0, -14.0, -13.9], "HSE06-D3(BJ)": [-14.0, -14.0, -13.9, -13.9], "ωB97M-V": [-15.5, -14.9, -14.7, -14.5], "spread": [1.5, 1.1, 0.9, 0.8]}}]}, "run_times": ["placing of the adsorbate's starts, by geometry alone: 3 s on 4 vCPUs (Intel Xeon).", "relaxations with a learned potential, and not DFT, 2 runs (110 atoms): 1 to 41 s each on one shared H100.", "anneals by molecular dynamics, and relaxations with a learned potential, and not DFT, 3 runs (107 to 110 atoms): 43 to 48 s each on one shared H100.", "search for poses with the learned potential PET-MAD-S 1.6.0 and D3 (110 atoms): 1,720 s on 16 vCPUs (AMD EPYC).", "r²SCAN+rVV10 relaxation, with the learned potential PET-MAD choosing the steps, 11 runs (101 to 110 atoms): 36 to 110 s each on 16 vCPUs (AMD EPYC).", "r²SCAN+rVV10 single point, with a search for lower electronic states, 14 runs (101 to 110 atoms): 39 to 108 s each on 16 vCPUs (AMD EPYC, Intel Xeon).", "r²SCAN+rVV10 relaxation of a molecule in the DFT code, with the learned potential PET-MAD choosing the steps, 2 runs (3 to 9 atoms): 14 to 17 s each on 8 vCPUs (AMD EPYC).", "r²SCAN+rVV10 single point of a molecule in the DFT code, with a search for lower electronic states, 2 runs (3 to 9 atoms): 13 to 20 s each on 8 vCPUs (AMD EPYC).", "search for the step's paths with the learned potential PET-MAD and D3(BJ), 2 runs (110 atoms): 3,786 to 5,696 s each on 16 vCPUs (AMD EPYC).", "first guesses at the step's saddles with the learned potential PET-MAD and D3(BJ), 2 runs (110 atoms): 435 to 494 s each on 16 vCPUs (AMD EPYC).", "searches for saddles and their ends with a learned potential, and not DFT, 6 runs (110 atoms): 40 to 209 s each on one shared H100.", "turning groups about their bonds, with no energies, 2 runs: 3 s each on 4 vCPUs (Intel Xeon).", "checks of the proposed structures with the learned potential PET-MAD and D3(BJ), 2 runs (110 atoms): 185 to 194 s each on 8 vCPUs (AMD EPYC).", "r²SCAN+rVV10 search for saddles and their ends in the DFT code, with the learned potential PET-MAD choosing the steps, 2 runs (110 atoms): 1,379 to 1,558 s each on 16 vCPUs (AMD EPYC).", "rev-vdW-DF2 single point of a molecule in the DFT code, with a search for lower electronic states, 2 runs (3 to 9 atoms): 12 to 16 s each on 8 vCPUs (AMD EPYC).", "optB88-vdW single point of a molecule in the DFT code, with a search for lower electronic states, 2 runs (3 to 9 atoms): 12 to 19 s each on 8 vCPUs (AMD EPYC).", "HSE06-D3(BJ) single point of a molecule in the DFT code, with a search for lower electronic states, 2 runs (3 to 9 atoms): 10 to 21 s each on 8 vCPUs (AMD EPYC).", "ωB97M-V single point of a molecule in the DFT code, with a search for lower electronic states, 2 runs (3 to 9 atoms): 30 to 55 s each on 8 vCPUs (AMD EPYC).", "rev-vdW-DF2 single point, with a search for lower electronic states, 2 runs (101 to 110 atoms): 30 to 44 s each on 16 vCPUs (AMD EPYC).", "optB88-vdW single point, with a search for lower electronic states, 2 runs (101 to 110 atoms): 28 to 35 s each on 16 vCPUs (AMD EPYC).", "HSE06-D3(BJ) single point, with a search for lower electronic states, 2 runs (101 to 110 atoms): 16 to 18 s each on one H200.", "ωB97M-V single point, with a search for lower electronic states, 2 runs (101 to 110 atoms): 26 to 32 s each on one H200.", "rev-vdW-DF2 single points on 3 structures in the DFT code, with a search for lower electronic states (110 atoms): 118 s on 16 vCPUs (AMD EPYC).", "optB88-vdW single points on 3 structures in the DFT code, with a search for lower electronic states (110 atoms): 130 s on 16 vCPUs (AMD EPYC).", "HSE06-D3(BJ) single points on 3 structures in the DFT code, with a search for lower electronic states (110 atoms): 61 s on one H200.", "ωB97M-V single points on 3 structures in the DFT code, with a search for lower electronic states (110 atoms): 91 s on one H200.", "rev-vdW-DF2 single points on 5 structures in the DFT code, with a search for lower electronic states (110 atoms): 257 s on 16 vCPUs (AMD EPYC).", "optB88-vdW single points on 5 structures in the DFT code, with a search for lower electronic states (110 atoms): 180 s on 16 vCPUs (AMD EPYC).", "HSE06-D3(BJ) single points on 5 structures in the DFT code, with a search for lower electronic states (110 atoms): 70 s on one H200.", "ωB97M-V single points on 5 structures in the DFT code, with a search for lower electronic states (110 atoms): 134 s on one H200.", "r²SCAN+rVV10 force constants by finite differences in the DFT code, 9 runs (101 to 110 atoms): 142 to 678 s each on 16 vCPUs (AMD EPYC).", "r²SCAN+rVV10 force constants by finite differences in the DFT code, 2 runs (3 to 9 atoms): 38 to 168 s each on 8 vCPUs (AMD EPYC)."]}